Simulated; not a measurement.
{"formula": "CaInAl", "space_group": "P-6m2", "property": "electric field gradients and quadrupole couplings", "method": {"name": "r²SCAN", "program": "dft", "known_error": "In our tests on 74 crystals, 83 quadrupole couplings of various elements lay typically 10% from the measured ones, and within 25% four times in five, though small ones can be far off."}, "notes": ["The gradients are for atoms at rest. Vzz is the tensor's principal value of largest size. A coupling is the size of eQVzz/h, for the isotope's tabulated quadrupole moment Q (Stone, IAEA, INDC(NDS)-0833, 2021).", "Spin–orbit coupling is left out, which can move the gradients at and beside In. In our tests it moved some heavy elements' by next to nothing, and Bi's in Bi₂Se₃ by over half."], "caution": "Some of these results are doubtful; see the notes after them.", "values": {"sites": {"Ca": {"Vzz_1e21_V_per_m2": 0.1, "asymmetry": 0.0, "isotope": "43Ca", "quadrupole_coupling_size_MHz": 0.097, "highest_NQR_line_MHz": 0.021}, "In": {"Vzz_1e21_V_per_m2": 13.7, "asymmetry": 0.0, "isotope": "115In", "quadrupole_coupling_size_MHz": 255, "highest_NQR_line_MHz": 42.6}, "Al": {"Vzz_1e21_V_per_m2": 1.95, "asymmetry": 0.0, "Vzz_axis": "along c", "isotope": "27Al", "quadrupole_coupling_size_MHz": 6.93, "highest_NQR_line_MHz": 2.08}}}, "structure": {"cell": {"a": 4.746, "c": 3.803}, "sites": [["Ca", "1a", 0, 0, 0], ["In", "1d", "1/3", "2/3", 0.5], ["Al", "1f", "2/3", "1/3", 0.5]], "relaxed_in": "r²SCAN", "starting_structure": "a calculated one from the Alexandria database"}, "ground_state": {"method": "r²SCAN", "program": "dft", "energy_above_hull_meV_per_atom": 89, "magnetic_order": "none"}, "notes_on_the_results": {"notes": ["By Löwdin's projections, Al's p orbital along the axis of Vzz holds 0.74 electrons, and the two across it 0.78 each on average. These counts move charge from anions to cations, so they compare only between sites with like neighbours, and to about 0.03 electron. In our tests an imbalance of under 0.2 electron followed the gradient poorly.", "At Ca and In, a coarser mesh of k-points may change the gradient by up to a quarter, or by 0.04 × 10²¹ V/m² where it is small."]}, "run_times": {"this_property": ["r²SCAN single point with electric field gradients (3 atoms, 16,704 k-points): 14 s on 16 vCPUs (Intel Xeon).", "r²SCAN single point with electric field gradients (3 atoms, 6,358 k-points): 11 s on 4 vCPUs (AMD EPYC).", "r²SCAN single point (3 atoms, 3,332 k-points): 17 s on 4 vCPUs (Intel Xeon).", "Together these used 5.6 vCPU-minutes."]}}